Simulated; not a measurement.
{"formula": "MgMnIn4Se8", "space_group": "R3m", "property": "electronic permittivity and Born charges", "method": {"name": "HSE06 perturbation theory, with the ions held, on the structure from r²SCAN+rVV10, in its magnetic order and averaged over that order's domains", "program": "dft", "known_error": "In our tests of HSE06 on 15 magnetic insulators, beside four in which it gave no value or didn't finish, the electronic permittivity was typically 6% from the measured one, and no crystal's mean error was much over 10%, except in two compounds of Eu, whose values were 20 and 51% too high."}, "notes": ["HSE06, or a U, can also open a gap in a crystal that is really a metal, and an insulator's response then doesn't apply to it.", "The structure's stability wasn't tested in HSE06.", "The remaining notes are on the crystal's structure and ground state.", "r²SCAN+rVV10 can give a metal moments that are too large, or that the real one lacks, and can choose the wrong order."], "caution": "Some of these results are doubtful; see the notes after them.", "structure": {"cell": {"a": 7.992, "c": 19.365}, "sites": [["Mg", "3a", 0, 0, 0], ["Mn", "3a", 0, 0, 0.3754], ["In", "3a", 0, 0, 0.7613], ["In", "9b", 0.1622, 0.8378, 0.2149], ["Se", "3a", 0, 0, 0.1343], ["Se", "3a", 0, 0, 0.6241], ["Se", "9b", 0.1516, 0.8484, 0.4642], ["Se", "9b", 0.1771, 0.8229, 0.9624]], "relaxed_in": "r²SCAN+rVV10", "starting_structure": "a calculated one from the Alexandria database"}, "values": {"electronic_permittivity": null, "refractive_index": null, "principal_refractive_indices": null, "birefringence": null, "reflectance_below_the_gap": null, "electronic_polarisability_Å3_per_formula_unit": null, "electronic_permittivity_tensor": null, "born_charges_e": null}, "ground_state": {"method": "r²SCAN+rVV10", "program": "dft", "energy_above_hull_meV_per_atom": 15, "magnetic_order": "antiferromagnetic"}, "notes_on_the_results": {"notes": ["The numbers that follow are only as calculated, and are too unsure to count as results. The response to a field didn't converge with the k-points of our usual mesh, and a run on a finer one gave no result.", "Electronic permittivity ε∞, with the ions held: 7.39 in the plane of a and b and 7.14 along c, with a mean of 7.30. Well below the gap and above the vibrations, the mean gives a refractive index of 2.703, and the birefringence is 0.046, with the lower index for a field along c.", "Born charges in e, as means over directions, with their range over an element's sites: Mg +2.33, Mn +2.40, In +3.49 to +3.64, Se −2.70 to −2.22.", "The crystal has no gap in r²SCAN+rVV10, and a separate run found one of 0.34 eV in HSE06.", "Where the gap without exact exchange is narrow or closed, as it is here, HSE06's electronic permittivity can be far off.", "The remaining notes are on the crystal's structure and ground state.", "The ground state's bands, in r²SCAN+rVV10, touch or overlap only slightly, and that functional can close a real gap."]}, "run_times": {"this_property": ["HSE06 single point (28 atoms, 12 k-points, spin-polarised): 5.5 min on 16 vCPUs (Intel Xeon).", "HSE06 DFPT permittivity and Born charges with their ground state (28 atoms, 12 k-points, spin-polarised): 1.7 h on 32 vCPUs (Intel Xeon).", "PBEsol+U single point, 2 runs (28 atoms, 18 k-points, spin-polarised): 55 to 65 s each on 4 vCPUs (Intel Xeon).", "PBEsol+U single point (28 atoms, 140 k-points, spin-polarised): 2.3 min on 16 vCPUs (Intel Xeon).", "PBEsol+U search for the lowest filling of the orbitals (28 atoms, 4 k-points, spin-polarised, light settings): 46 s on 4 vCPUs (Intel Xeon).", "PBEsol+U single point with band energies, 3 runs (28 atoms, 140 k-points, spin-polarised): from 2.6 min (bands at 10 k-points) to 5.5 min (bands at 124 k-points) on 16 vCPUs (Intel Xeon), summing to 11 min.", "HSE06 DFPT permittivity and Born charges with their ground state, out of memory (28 atoms, 54 k-points, spin-polarised): 5.9 h on 32 vCPUs (Intel Xeon).", "Together these used 247 vCPU-hours."]}}